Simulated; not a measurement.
{"formula": "K2CaThTe4", "space_group": "P2/m", "property": "refractive index and optical absorption", "method": {"name": "r²SCAN+rVV10 by independent particles, moved to HSE06's gap, without excitons, local fields, phonons or spin–orbit coupling", "program": "dft", "known_error": "In our tests on 54 crystals with direct gaps over 1.2 eV, it missed the refractive index measured below the gap by 3% on average, while Abbe numbers were about a quarter too high, and absorption near the edge was often only half the measured."}, "notes": ["If p, d or f levels of Te form a band edge, spin–orbit coupling mixes them, which can brighten a weak or forbidden transition, though not one that parity forbids, and can shrink the spread between polarisations.", "The onsets share the error of HSE06's gap. In our tests on 150 semiconductors to which it gave 1 to 4 eV, HSE06 missed the measured gap by 0.3 eV on average, and was up to about 1 eV too narrow in ionic ones.", "The remaining notes are on the crystal's structure and ground state.", "The gap in r²SCAN+rVV10 is typically 20 to 30% too narrow, by our tests.", "With spin–orbit coupling a gap in r²SCAN+rVV10 is usually too narrow, so it needn't be nearer the real one than the gap without."], "caution": "Some of these results are doubtful; see the notes after them.", "structure": {"cell": {"a": 7.902, "b": 4.611, "c": 8.498, "beta": 108.09}, "sites": [["K", "1a", 0, 0, 0], ["K", "1e", 0.5, 0.5, 0], ["Ca", "1f", 0, 0.5, 0.5], ["Th", "1g", 0.5, 0, 0.5], ["Te", "2m", 0.2453, 0, 0.7147], ["Te", "2n", 0.2658, 0.5, 0.2829]], "relaxed_in": "r²SCAN+rVV10", "starting_structure": "a calculated one from the Alexandria database"}, "values": {"refractive_index_at_long_wavelengths": 2.43, "electronic_permittivity": 5.9, "refractive_index_at_589_nm": 2.71, "refractive_index_at_589_nm_by_polarisation": {"at 31° from c": 2.54, "at 12° from a": 2.78, "along b": 2.8}, "birefringence_at_long_wavelengths": 0.15, "birefringence_at_589_nm": 0.256, "abbe_number": null, "onset_of_direct_absorption_at_1_per_μm_eV": 2.67, "onset_above_band_gap_eV": 0.73, "onset_of_direct_absorption_at_10_per_μm_eV": 2.88, "direct_absorption_at_589_nm_per_μm": 0.062, "efficiency_of_an_ideal_solar_cell_0.5_μm_thick_by_direct_absorption_percent": 9.2}, "ground_state": {"method": "r²SCAN+rVV10", "program": "dft", "energy_above_hull_meV_per_atom": 4, "magnetic_order": "none"}, "notes_on_the_results": {"notes": ["Every transition is moved up by 0.27 eV, which makes the least direct gap 1.94 eV, as in HSE06. That is also its band gap.", "The transition across r²SCAN+rVV10's least direct gap, at Γ, is forbidden or nearly so: its Kane energy 2|p|²/m is under 0.01 eV. The first transition at that point whose mean Kane energy is 1 eV or more lies 0.83 eV higher.", "Direct absorption that is under 1 per μm, but can still matter in a thick piece, begins at the least direct gap of 1.94 eV.", "Some polarisation reaches 1 per μm at 2.53 eV, and at 2.89 eV all of them do, a spread of 0.35 eV. The first polarisation lies along b and the last at 19° from c, 90° apart. In between, the strongest absorption falls back to 1.0 per μm, at 2.65 eV.", "Up to 9 eV, the mean ε₂, smoothed by 0.1 eV, has peaks of 8.1 at 3.7 eV and 8.9 at 6.0 eV.", "Light of 589 nm lies above the direct gap, so the index there is the real part of a complex one, which we haven't tested and which can change fast with the wavelength. The mean index rises by 0.3271 from 656 to 486 nm, for an Abbe number of 5.2, which doesn't count, since the crystal absorbs at or near those wavelengths.", "Sunlight (AM1.5G) offers 16.0 mA/cm² above the band gap of 1.94 eV, of which a film 500 nm thick on a mirror, with no reflection at its front, absorbs 6.2. With only the radiative loss of a perfect absorber with that gap, a film's efficiency would be 9.2%.", "Spin–orbit coupling, which is left out, narrows the least direct gap by 0.25 eV, and may move the onsets by as much. The absorption at 589 nm could then be much stronger."]}, "run_times": {"this_property": ["HSE06 single point with band energies (8 atoms, 45 k-points, bands at 6 k-points): 24 s on 16 vCPUs (Intel Xeon).", "r²SCAN+rVV10 single point with independent-particle optics (8 atoms, 54 k-points, 120 bands, k·p interpolation between the k-points): 74 s on 4 vCPUs (Intel Xeon).", "r²SCAN+rVV10 single point with independent-particle optics (8 atoms, 54 k-points, 1 k-point for the optics, 35 empty bands): 38 s on 4 vCPUs (Intel Xeon).", "Together these used 14 vCPU-minutes."]}}